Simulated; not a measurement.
{"formula": "C6H20N2S6", "space_group": "P2/c", "property": "effective masses", "method": {"name": "r²SCAN+rVV10 without spin–orbit coupling or phonons, as the bare bands' conductivity masses, averaged over each edge's carriers at 300 K", "program": "The DFT code and BoltzTraP2 26.3.1", "known_error": "We have no test on crystals of molecules, whose masses depend strongly on the functional, and whose real carriers often hop as small polarons."}, "notes": ["A carrier's mass is the harmonic mean over directions.", "The distance to the next band is the least at one k-point, among the states within 0.1 eV of the edge.", "A density-of-states mass gives the effective density of states at 300 K, and can lie under the conductivity mass where a band isn't parabolic.", "Coordinates of k are in the reciprocal axes of the conventional cell.", "The remaining notes are on the crystal's structure and ground state.", "In a crystal of molecules, the gap in r²SCAN+rVV10 was typically 35 to 45% narrower than by G₀W₀ in our tests."], "values": {"electron_mass_mₑ": 2.4, "electron_masses_by_direction_mₑ": {"at 16° from the normal to the bc plane": 1.2, "along b": 4.6, "at 16° from c": 5.6}, "electron_density_of_states_mass_mₑ": 2.6, "effective_density_of_conduction_states_at_300_K_per_cm3": 1e+20, "conduction_bottom_at": "zone-boundary point k = (0.5, 0.5, 0)", "distance_to_the_next_conduction_band_eV": 0.0, "hole_mass_mₑ": 2.7, "hole_masses_by_direction_mₑ": {"at 9° from the normal to the bc plane": 1.7, "along b": 3.5, "at 9° from c": 4.4}, "hole_density_of_states_mass_mₑ": 2.4, "effective_density_of_valence_states_at_300_K_per_cm3": 9.2e+19, "valence_top_at": "zone-boundary point k = (0, 0.5, 0)", "distance_to_the_next_valence_band_eV": 0.0}, "structure": {"cell": {"a": 10.18, "b": 5.584, "c": 13.137, "beta": 97.96}, "sites": [["C", "4g", 0.0907, 0.1178, 0.389], ["C", "4g", 0.1961, 0.2477, 0.9662], ["C", "4g", 0.3239, 0.0359, 0.3759], ["H", "4g", -0.0064, 0.0329, 0.3817], ["H", "4g", 0.0977, 0.3251, 0.9646], ["H", "4g", 0.095, 0.2463, 0.3271], ["H", "4g", 0.1135, 0.207, 0.4633], ["H", "4g", 0.1643, 0.1693, 0.8122], ["H", "4g", 0.2269, 0.1581, 0.0393], ["H", "4g", 0.2674, 0.3867, 0.9541], ["H", "4g", 0.3158, 0.1515, 0.3086], ["H", "4g", 0.3532, 0.1393, 0.4457], ["H", "4g", 0.3945, 0.1073, 0.8685], ["N", "4g", 0.1917, 0.0712, 0.8815], ["S", "4g", 0.1412, 0.3892, 0.6829], ["S", "4g", 0.3202, 0.2832, 0.6441], ["S", "4g", 0.4586, 0.4515, 0.1713]], "relaxed_in": "r²SCAN+rVV10", "starting_structure": "a calculated one from the Materials Project"}, "ground_state": {"method": "r²SCAN+rVV10", "program": "dft", "energy_above_hull_meV_per_atom": 81, "magnetic_order": "none"}, "run_times": {"this_property": ["r²SCAN+rVV10 single point with band energies, 6 runs (68 atoms, 16 k-points): from 17 s (bands at 28 k-points) to 61 s (bands at 320 k-points) on 16 vCPUs, summing to 3.6 min.", "BoltzTraP2, band interpolation and Boltzmann transport (68 atoms, 5 bands, 468 irreducible k-points): 9 s on 4 vCPUs (Intel Xeon).", "Together these used 59 vCPU-minutes."]}}